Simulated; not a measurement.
{"formula": "Rb3Pb2PuS6", "space_group": "C2/m", "property": "relaxed structure and formation energy", "method": {"name": "r²SCAN+rVV10", "program": "dft", "known_error": "On compounds of Pa to Cm in our tests, with or without rVV10, it missed over 50 measured formation enthalpies by 0.07 to 0.08 eV per atom and 147 volumes by 2.2% on average."}, "notes": ["A learned potential took the relaxation's first steps, and DFT finished it. No distortion of lower symmetry was looked for, except any that an order of spins or orbitals brings, so the crystal may be unstable against one.", "The values with spin–orbit coupling rest on a further run, with no atom moved and the spins started along c. All the others leave it out. With Pa to Cm we haven't tested the coupling's effect on the formation energy against measurement, and it can differ much between functionals and between programs.", "The hull is built from a list of measured and predicted phases of these elements, in the same method. Most of those were relaxed by a learned potential and then loosely by DFT, which in a few left the potential's cell as it was.", "In our tests the cohesive energies of Th to Cm missed by up to 1 eV per atom.", "Without spin–orbit coupling, which lowers free atoms of Tl, Pb, Bi and Po, the cohesive energy is too high.", "The density takes Pu's mass number as 244.", "A label such as Rb1 counts that element's sites, in the structure's order.", "The formation energy is relative to bcc Rb, fcc Pb, distorted δ-Pu (not its usual form, antiferromagnetic in r²SCAN+rVV10, unlike the real metal) and orthorhombic S₈.", "Our list of phases has no other structure of this formula, so none was compared.", "A partly filled 5f shell has several states in r²SCAN, and a calculation can end in one that is up to 0.1 eV per atom above the lowest, with another gap and another ranking of the magnetic orders.", "The moments on plutonium are the spins alone, without the orbital moment, which opposes the spin and is usually as large or larger. The real moments on plutonium, and their order, may be quite different, or they may vanish.", "Plutonium has no stable isotope, so this crystal is radioactive.", "r²SCAN+rVV10 can choose the wrong magnetic order, or give one to a crystal that really has none."], "structure": {"cell": {"a": 7.318, "b": 12.615, "c": 7.852, "beta": 107.9}, "sites": [["Rb", "2a", 0, 0, 0], ["Rb", "4g", 0, 0.3222, 0], ["Pb", "4h", 0, 0.1654, 0.5], ["Pu", "2d", 0, 0.5, 0.5], ["S", "4i", 0.268, 0, 0.7015], ["S", "8j", 0.2161, 0.349, 0.6968]], "relaxed_in": "r²SCAN+rVV10", "before_relaxation": {"source": "a calculated one from the Alexandria database", "space_group": "C2/m", "cell": {"a": 7.386, "b": 12.77, "c": 7.955, "beta": 108.02}, "sites": [["Rb", "2a", 0, 0, 0], ["Rb", "4g", 0, 0.3253, 0], ["Pb", "4h", 0, 0.1659, 0.5], ["Pu", "2d", 0, 0.5, 0.5], ["S", "4i", 0.2668, 0, 0.6972], ["S", "8j", 0.2155, 0.3495, 0.6953]]}}, "values": {"formation_energy_eV_per_atom": -1.253, "energy_above_hull_meV_per_atom": 3, "cohesive_energy_eV_per_atom": 3.82, "band_gap_eV": 0.33, "gap_is_direct": false, "least_direct_gap_eV": 0.36, "density_g_per_cm3": 5.33, "volume_Å3_per_atom": 28.74, "magnetic_order": "antiferromagnetic", "kind_of_order_is_decided_in_this_method": true, "net_moment_μB_per_formula_unit": 0.0, "formation_energy_with_spin_orbit_eV_per_atom": -1.228, "band_gap_with_spin_orbit_eV": 0.33, "dimensions_of_bonding": 3, "is_polar": false, "nearest_neighbours_Å": {"Pu–S": 2.65, "Pb–S": 2.95, "Rb–S": 3.25}, "neighbours": {"Rb1": "6 S (4 at 3.25 and 2 at 3.49 Å) [RbS₆ octahedron, angles 72 to 108°]", "Rb2": "6 S (2 at 3.26, 2 at 3.31 and 2 at 3.41 Å) [RbS₆ octahedron, angles 71 to 104°]", "Pb": "6 S (2 at 2.95, 2 at 2.96 and 2 at 2.97 Å) [PbS₆ octahedron, angles 77 to 98°]", "Pu": "6 S at 2.65 Å [PuS₆ octahedron]", "S1": "1 Pu at 2.65 Å, 2 Pb at 2.97 Å and 3 Rb (2 at 3.31 and 1 at 3.49 Å)", "S2": "1 Pu at 2.65 Å, 2 Pb at 2.95 and 2.96 Å and 3 Rb (1 at 3.25, 1 at 3.26 and 1 at 3.41 Å)"}, "lowest_mixture_of_other_formulas": [{"formula": "Rb2PuS3", "space_group": "C2/m", "share_of_atoms": 0.5, "formation_energy_eV_per_atom": -1.693, "structure_is_from": "Alexandria"}, {"formula": "PbS", "space_group": "Fm-3m", "share_of_atoms": 0.25, "formation_energy_eV_per_atom": -0.671, "structure_is_from": "the Materials Project"}, {"formula": "Rb2Pb2S3", "space_group": "C2/c", "share_of_atoms": 0.146, "formation_energy_eV_per_atom": -0.96, "structure_is_from": "OQMD"}, {"formula": "Rb2S3", "space_group": "Cmc2_1", "share_of_atoms": 0.104, "formation_energy_eV_per_atom": -0.976, "structure_is_from": "the Materials Project"}], "energy_above_that_mixture_meV_per_atom": 3}, "notes_on_the_results": {"notes": ["Through its 6 S, Pb shares edges with 3 Pb and 3 Pu. Through its 6 S, Pu shares edges with 6 Pb. That count leaves out Rb.", "Its gap is called direct or indirect in the zone of the magnetic cell, which is twice as large as the crystal's primitive cell and folds its bands. r²SCAN puts the filled 5f levels of plutonium too high and the empty ones too low, so the real gap may be much wider than r²SCAN's.", "Spin–orbit coupling changes the gap by at most a third, and on average narrows the direct gaps by under a third of the least one, so the bands are taken not to be inverted by it."]}, "run_times": {"relaxation_and_ground_state": ["The learned potential PET-OMat, first guess at the structure, which DFT may not use (12 atoms): 6 s on 4 vCPUs (AMD EPYC).", "r²SCAN+rVV10 single point (12 atoms, 30 k-points, spin-polarised): 2.3 min on 4 vCPUs (Intel Xeon).", "r²SCAN+rVV10 single point, 14 runs (spin-polarised): from 25 s (24 atoms, 32 k-points, light settings) to 3.6 min (24 atoms, 90 k-points) on 16 vCPUs (Intel Xeon), summing to 20 min.", "r²SCAN+rVV10 relaxation, 2 runs (spin-polarised, 5 steps): 2.1 min (12 atoms, 63 k-points) and 8.6 min (24 atoms, 32 k-points) on 16 vCPUs (Intel Xeon).", "r²SCAN+rVV10 single point with band energies, 3 runs (24 atoms, spin-polarised): from 3.1 min (90 k-points, bands at 46 k-points) to 7.2 min (24 k-points, bands at 12 k-points) on 16 vCPUs (Intel Xeon), summing to 15 min.", "r²SCAN+rVV10+SOC single point with band energies, 2 runs (24 atoms, 24 k-points): 73 min (bands at 12 k-points) and 2.7 h (with a search for the band edges over many further k-points) on 16 vCPUs (Intel Xeon).", "Together these used 75 vCPU-hours."]}}